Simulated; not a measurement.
{"formula": "TaBe", "space_group": "Cmcm", "property": "relaxed structure and formation energy", "method": {"name": "r²SCAN", "program": "dft", "known_error": "On alloys and other crystals with few anions or none in our tests, it missed measured formation enthalpies by 0.05 eV per atom and volumes by 1.5% on average. Its competing phases and elements may have used any of our builds. Put on one zero, their energies agreed within 0.13 meV per atom in nine of ten, but about one magnetic run in fifty ended in another state."}, "notes": ["A learned potential took the relaxation's first steps, and DFT finished it. No distortion of lower symmetry was looked for, except any that an order of spins or orbitals brings, so the crystal may be unstable against one.", "The values with spin–orbit coupling rest on a further run, with no atom moved. All the others leave it out.", "The hull is built from a list of measured and predicted phases of these elements, in the same method. Most of those were relaxed by a learned potential and then loosely by DFT, which in a few left the potential's cell as it was.", "In our tests the cohesive energies of 22 transition metals missed by 0.4 eV per atom on average, and a compound carries its elements' errors in proportion.", "The states at the Fermi level are averaged over about 0.1 eV.", "The formation energy is relative to bcc Ta and hcp Be.", "Our list of phases has no other structure of this formula, so none was compared."], "structure": {"cell": {"a": 3.392, "b": 9.154, "c": 3.36}, "sites": [["Ta", "4c", 0, 0.1492, 0.25], ["Be", "4c", 0, 0.4334, 0.25]], "relaxed_in": "r²SCAN", "before_relaxation": {"source": "a calculated one, made by putting other elements into a structure from the Materials Project or the Crystallography Open Database and relaxing it with the learned potential PET-OMat", "space_group": "Cmcm", "cell": {"a": 3.369, "b": 9.186, "c": 3.387}, "sites": [["Ta", "4c", 0, 0.1489, 0.25], ["Be", "4c", 0, 0.4343, 0.25]]}}, "values": {"formation_energy_eV_per_atom": -0.208, "energy_above_hull_meV_per_atom": 13, "cohesive_energy_eV_per_atom": 6.09, "band_gap_eV": 0.0, "states_at_fermi_level_per_eV_per_atom": 0.6, "unenhanced_sommerfeld_coefficient_mJ_per_K2_per_mol_of_atoms": 1.42, "density_g_per_cm3": 12.09, "volume_Å3_per_atom": 13.04, "magnetic_order": "none", "formation_energy_with_spin_orbit_eV_per_atom": -0.213, "band_gap_with_spin_orbit_eV": 0.0, "states_at_fermi_level_with_spin_orbit_per_eV_per_atom": 0.61, "dimensions_of_bonding": 3, "is_polar": false, "nearest_neighbours_Å": {"Be–Be": 2.08, "Ta–Be": 2.5}, "neighbours": {"Ta": "7 Be (4 at 2.50 and 3 at 2.60 Å) and 10 Ta at 3.02 to 3.39 Å", "Be": "2 Be at 2.08 Å (108° apart) and 7 Ta (4 at 2.50 and 3 at 2.60 Å)"}, "lowest_mixture_of_other_formulas": [{"formula": "Ta3Be2", "space_group": "P4/mbm", "share_of_atoms": 0.714, "formation_energy_eV_per_atom": -0.203, "structure_is_from": "the Materials Project"}, {"formula": "TaBe3", "space_group": "R-3m", "share_of_atoms": 0.286, "formation_energy_eV_per_atom": -0.264, "structure_is_from": "the Materials Project"}], "energy_above_that_mixture_meV_per_atom": 13}, "notes_on_the_results": {"notes": ["The relaxed crystal is itself among the listed phases, one from Alexandria.", "No lower state came from starting with parallel or opposed spins."]}, "run_times": {"relaxation_and_ground_state": ["The learned potential PET-MAD, first guess at the structure, which DFT may not use (4 atoms): 13 s on 4 vCPUs (Intel Xeon).", "r²SCAN single point, 12 runs: from 3 s (4 atoms, 200 k-points, spin-polarised) to 18 s (8 atoms, 378 k-points, spin-polarised, light settings) on 4 vCPUs, summing to 1.8 min.", "r²SCAN relaxation, 2 runs (4 atoms): 16 s (672 k-points, 8 steps) and 30 s (4,200 k-points, 7 steps) on 4 vCPUs (Intel Xeon).", "r²SCAN single point with band energies (4 atoms, 864 k-points, bands at 638 k-points): 9 s on 4 vCPUs (Intel Xeon 6975P-C).", "r²SCAN single point with density of states (4 atoms, 3,400 k-points): 12 s on 4 vCPUs (Intel Xeon 6975P-C).", "r²SCAN+SOC single point with density of states (4 atoms, 3,400 k-points): 34 s on 4 vCPUs (Intel Xeon 6975P-C).", "Together these used 15 vCPU-minutes."]}}